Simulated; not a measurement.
{"material": "amorphous SiO₂/largely crystalline HfO₂ with an oxide layer of 50% B and 50% Y", "family": "dipole layers between amorphous silica and largely crystalline hafnia", "design": {"dopant": "B", "codopant": "Y", "share": 50}, "added_cations_1e14_per_cm2": {"B": 3.63, "Y": 3.63}, "method": "Learned potentials made this structure. NEP89 quenched the two films, and PET-MAD relaxed them, and then, with every mass set to 25 u, melted the middle of the stack at 5000 K, held it at 3200 K for 4.5 ps, cooled it to 1400 K in 9 ps and then to 100 K, and relaxed it. r²SCAN at 500 eV (PAW, Γ point, dipole correction) then relaxed it for up to 12 steps, towards 0.12 eV/Å. Atoms tagged 0 stayed where the potentials put them, and those tagged 2 moved as one body. The undoped stacks' and crystalline oxides' values were calculated beforehand in the DFT code, with the same PAW files. A threshold shift is the vacuum step of a blank, which is the same stack with a layer of HfO₂, less this stack's.", "check_against_measurements": "This method missed its check: for six elements, differences between mean shifts were 0.32 V off, where 0.25 was allowed and predicting no change gives 0.44. That supports a large change's direction, and not its size. The other quantities are unchecked. No measured shift was compared for B. Measured with Y alone, in other stacks: −0.14 V for 0.1 nm of its oxide, and −0.22 V for 0.7 nm (Zheng et al., IEEE Transactions on Electron Devices, 2022).", "limits": "There is no silicon channel, gate metal or fixed charge, and the layer was put at the interface by hand. The potentials have no explicit long-range electrostatics. PET-MAD's energies favour large dipoles more than r²SCAN's do, so it probably exaggerates differences between layers. The slab's free faces can set its gap. The melt's height is fixed by an assumed volume for each oxide, which the added thickness mostly repeats.", "note": "This is one small glass. Its step scatters from glass to glass by 0.6 to 1.2 V, depending on the layer, so only the mean of many is a prediction. A state's shares are as the DFT code divides it among the atoms, and another division would give other shares.", "zero_of_the_shifts": "The blank only adds HfO₂ to HfO₂, which should shift nothing, yet its vacuum step lies 0.26 ± 0.05 V from that of the stack with no layer, for an unknown cause. So the zero of these shifts is unsure by about that much, and those from the blank were mostly more negative than the measured ones. This layer's mean shift is negative from the blank and positive from the stack with no layer, so the calculation doesn't show which way it moves a threshold.", "threshold_shift_of_all_cells_V": {"mean": -0.194, "standard_error": 0.08, "cells": 128, "mean_from_the_stack_with_no_layer": 0.071}, "r2SCAN": {"vacuum_step_hafnia_less_silica_eV": -1.122, "slab_gap_eV": 4.079, "highest_filled_state_shares": {"O": 0.96, "Si": 0.0, "Hf": 0.04, "Y": 0.0, "B": 0.0}, "lowest_empty_state_shares": {"O": 0.38, "Si": 0.0, "Hf": 0.58, "Y": 0.03, "B": 0.0}, "threshold_shift_V": -0.378, "largest_force_left_eV_per_angstrom": 0.104, "dopants": {"B": {"effective_coordination_number": 2.97, "oxygen_bond_angstrom": 1.365, "share_of_its_oxygens_on_Si": 0.45, "share_of_its_oxygens_on_Hf": 0.27}, "Y": {"effective_coordination_number": 4.97, "oxygen_bond_angstrom": 2.242, "share_of_its_oxygens_on_Si": 0.44, "share_of_its_oxygens_on_Hf": 0.61}}, "Si_O_Si_bridges": 42, "oxygens_on_one_Si": 12, "O_O_bonds": 0}, "structure_from_the_learned_potentials": {"cell_angstrom": [10.5, 10.5, 29.0], "elements": "O Si O O O O Si O O O Si O O O Si O O Si O Si O Si O O O Si O Si Si O Si Si O O O O Si O O O O O Si O O O O O Si Si Si Si O O O O O O O O Si O O Si Si Si O O Si O Si O O Hf O Hf Hf Hf Hf O Hf O Hf Hf O O Hf O Hf O Hf O Hf O O Hf O O O Hf O Hf O O O O O O O O O O Hf O O O O O O O O O O O Hf Hf Hf O Hf O O Hf O O O O Hf O Hf O Hf O O O O Y O O B O O O O B O O O Y O Y B Y B O", "tags": "01010000100110100100010101110100001000111101111011010101101111101001001111221122122112121211222211111221222112212122211112221221111212111222212111111111111111111111", "positions_angstrom": [[2.121, 7.28, 5.225], [6.327, 9.564, 9.673], [10.264, 1.556, 7.96], [4.884, 4.247, 14.759], [2.691, 8.242, 7.715], [8.355, 8.876, 6.78], [4.831, 10.38, 6.109], [0.05, 10.174, 6.0], [6.803, 2.484, 11.815], [6.27, 8.581, 8.348], [0.687, 0.964, 6.737], [2.588, 9.593, 11.782], [1.111, 2.69, 10.176], [10.127, 7.461, 5.596], [1.072, 9.12, 12.184], [0.096, 8.623, 8.012], [5.405, 4.219, 6.375], [5.779, 4.778, 9.983], [1.073, 3.748, 7.565], [0.381, 2.865, 8.72], [3.674, 9.359, 5.531], [9.006, 4.634, 10.292], [3.021, 3.514, 5.702], [7.778, 9.365, 10.407], [0.8, 4.905, 5.241], [1.277, 2.867, 14.53], [5.985, 4.503, 18.049], [8.884, 5.822, 14.622], [0.868, 6.426, 5.809], [5.345, 3.179, 9.944], [1.425, 3.586, 5.99], [3.498, 0.993, 8.332], [4.831, 1.484, 5.635], [4.603, 10.494, 7.701], [6.296, 0.737, 9.647], [6.742, 6.724, 6.618], [9.913, 8.779, 6.55], [4.023, 2.496, 7.934], [3.151, 0.62, 9.82], [1.388, 4.986, 11.474], [8.432, 0.821, 12.237], [9.73, 6.094, 10.503], [6.857, 8.356, 6.862], [5.232, 5.34, 11.365], [0.889, 7.5, 12.224], [9.573, 3.82, 9.023], [7.987, 5.563, 13.352], [1.055, 6.288, 7.428], [0.743, 6.414, 11.027], [7.955, 8.469, 14.295], [1.317, 7.613, 8.318], [8.739, 9.841, 11.631], [0.813, 2.128, 5.587], [10.34, 9.738, 11.284], [2.126, 0.716, 7.479], [4.689, 1.038, 11.709], [1.17, 2.723, 12.915], [6.137, 9.443, 5.866], [7.429, 4.814, 10.124], [1.534, 7.184, 9.838], [3.836, 10.292, 11.032], [9.577, 3.717, 11.557], [2.447, 2.026, 15.331], [5.452, 5.758, 6.988], [5.76, 1.838, 10.721], [3.242, 7.932, 6.197], [4.287, 6.706, 6.382], [4.967, 9.219, 10.538], [4.372, 2.923, 6.391], [5.309, 5.519, 8.595], [0.703, 3.502, 11.562], [8.407, 8.809, 12.813], [8.262, 2.087, 20.001], [6.068, 8.416, 16.296], [2.627, 3.385, 21.754], [4.378, 4.8, 22.24], [3.852, 3.418, 16.095], [7.73, 5.667, 18.026], [4.377, 10.047, 22.253], [6.132, 5.912, 21.959], [6.233, 8.811, 19.677], [9.626, 3.382, 21.758], [0.877, 4.797, 22.24], [1.14, 5.94, 18.143], [0.565, 10.12, 15.932], [2.627, 0.66, 21.957], [9.536, 0.561, 19.749], [4.376, 8.673, 23.725], [9.71, 3.721, 19.487], [7.874, 3.424, 23.712], [4.625, 0.65, 17.879], [2.818, 6.852, 19.171], [9.628, 2.131, 23.341], [2.627, 8.634, 21.77], [4.374, 3.428, 23.71], [0.878, 10.045, 22.253], [7.724, 7.565, 17.312], [6.211, 6.874, 19.312], [0.767, 3.719, 17.909], [2.292, 8.796, 19.411], [2.834, 9.758, 17.567], [7.879, 4.797, 22.243], [0.877, 6.232, 23.77], [9.129, 7.435, 14.9], [4.378, 0.988, 23.77], [6.125, 3.387, 21.756], [6.125, 8.635, 21.77], [8.262, 3.444, 17.982], [7.879, 4.765, 20.107], [0.878, 0.987, 23.771], [0.88, 3.426, 23.71], [0.723, 7.975, 18.286], [2.628, 7.378, 23.349], [4.253, 4.393, 20.076], [7.883, 6.231, 23.773], [9.627, 0.654, 21.962], [6.13, 0.66, 21.959], [5.174, 2.048, 16.602], [9.662, 5.71, 18.505], [2.922, 1.86, 18.256], [0.85, 9.982, 20.123], [9.629, 5.91, 21.955], [9.626, 8.631, 21.768], [4.378, 6.233, 23.769], [4.543, 5.895, 18.556], [7.876, 10.045, 22.255], [6.128, 2.135, 23.34], [6.172, 9.755, 17.922], [2.454, 3.373, 19.504], [7.93, 9.799, 20.133], [7.695, 2.469, 13.908], [2.628, 2.136, 23.339], [4.833, 7.042, 16.943], [2.626, 5.912, 21.954], [1.025, 4.774, 20.107], [0.493, 2.057, 19.663], [6.548, 3.154, 19.602], [7.878, 0.986, 23.775], [9.629, 7.378, 23.349], [0.878, 8.673, 23.725], [6.129, 7.38, 23.35], [4.301, 9.528, 19.909], [7.873, 8.672, 23.726], [9.542, 0.405, 17.798], [5.443, 1.587, 19.382], [6.188, 4.511, 13.092], [1.927, 4.353, 14.958], [3.115, 4.6, 17.717], [7.705, 1.88, 12.703], [4.535, 9.811, 16.003], [10.433, 2.499, 15.37], [8.239, 5.071, 15.947], [1.095, 6.244, 16.166], [3.255, 9.441, 16.25], [7.915, 9.608, 15.455], [6.507, 7.766, 14.445], [2.493, 8.977, 15.223], [8.345, 2.79, 15.927], [10.384, 5.215, 14.37], [0.977, 1.465, 17.216], [1.291, 9.583, 14.94], [9.568, 8.822, 16.916], [0.978, 5.35, 15.18], [0.807, 9.65, 13.678]]}, "structure_after_r2SCAN": {"cell_angstrom": [10.5, 10.5, 29.0], "elements": "O Si O O O O Si O O O Si O O O Si O O Si O Si O Si O O O Si O Si Si O Si Si O O O O Si O O O O O Si O O O O O Si Si Si Si O O O O O O O O Si O O Si Si Si O O Si O Si O O Hf O Hf Hf Hf Hf O Hf O Hf Hf O O Hf O Hf O Hf O Hf O O Hf O O O Hf O Hf O O O O O O O O O O Hf O O O O O O O O O O O Hf Hf Hf O Hf O O Hf O O O O Hf O Hf O Hf O O O O Y O O B O O O O B O O O Y O Y B Y B O", "tags": "01010000100110100100010101110100001000111101111011010101101111101001001111221122122112121211222211111221222112212122211112221221111212111222212111111111111111111111", "positions_angstrom": [[2.121, 7.28, 5.225], [6.386, 9.541, 9.68], [10.264, 1.556, 7.96], [4.988, 4.074, 14.766], [2.691, 8.242, 7.715], [8.355, 8.876, 6.78], [4.831, 10.38, 6.109], [0.05, 10.174, 6.0], [6.892, 2.448, 11.766], [6.27, 8.581, 8.348], [0.687, 0.964, 6.737], [2.66, 9.558, 11.766], [1.133, 2.666, 10.158], [10.127, 7.461, 5.596], [1.154, 9.077, 12.187], [0.096, 8.623, 8.012], [5.405, 4.219, 6.375], [5.812, 4.76, 9.971], [1.073, 3.748, 7.565], [0.381, 2.865, 8.72], [3.674, 9.359, 5.531], [9.034, 4.626, 10.314], [3.021, 3.514, 5.702], [7.837, 9.307, 10.403], [0.8, 4.905, 5.241], [1.368, 2.715, 14.502], [6.222, 4.308, 18.057], [9.02, 5.679, 14.596], [0.868, 6.426, 5.809], [5.426, 3.154, 9.895], [1.425, 3.586, 5.99], [3.498, 0.993, 8.332], [4.831, 1.484, 5.635], [4.603, 10.494, 7.701], [6.37, 0.706, 9.628], [6.742, 6.724, 6.618], [9.913, 8.779, 6.55], [4.023, 2.496, 7.934], [3.187, 0.599, 9.821], [1.428, 4.952, 11.465], [8.49, 0.755, 12.204], [9.764, 6.08, 10.54], [6.857, 8.356, 6.862], [5.27, 5.273, 11.375], [0.967, 7.458, 12.241], [9.584, 3.823, 9.031], [8.113, 5.427, 13.332], [1.055, 6.288, 7.428], [0.787, 6.389, 11.037], [8.114, 8.337, 14.289], [1.317, 7.613, 8.318], [8.814, 9.773, 11.622], [0.813, 2.128, 5.587], [10.417, 9.686, 11.288], [2.126, 0.716, 7.479], [4.753, 1.038, 11.675], [1.232, 2.657, 12.881], [6.137, 9.443, 5.866], [7.462, 4.828, 10.12], [1.542, 7.172, 9.834], [3.895, 10.281, 11.025], [9.618, 3.684, 11.556], [2.545, 1.849, 15.261], [5.452, 5.758, 6.988], [5.832, 1.821, 10.685], [3.242, 7.932, 6.197], [4.287, 6.706, 6.382], [5.033, 9.209, 10.553], [4.372, 2.923, 6.391], [5.309, 5.519, 8.595], [0.743, 3.468, 11.553], [8.502, 8.736, 12.806], [8.477, 1.882, 19.977], [6.269, 8.228, 16.32], [2.861, 3.143, 21.75], [4.611, 4.557, 22.236], [3.967, 3.198, 16.076], [7.947, 5.484, 18.032], [4.611, 9.804, 22.25], [6.365, 5.669, 21.956], [6.448, 8.619, 19.679], [9.86, 3.139, 21.754], [1.111, 4.555, 22.236], [1.346, 5.744, 18.149], [0.769, 9.949, 15.963], [2.861, 0.417, 21.954], [9.755, 0.345, 19.758], [4.61, 8.43, 23.722], [9.919, 3.515, 19.471], [8.107, 3.182, 23.709], [4.816, 0.465, 17.851], [3.042, 6.647, 19.164], [9.862, 1.888, 23.338], [2.86, 8.391, 21.766], [4.607, 3.185, 23.707], [1.112, 9.803, 22.25], [7.94, 7.396, 17.347], [6.405, 6.681, 19.325], [0.969, 3.544, 17.876], [2.517, 8.585, 19.402], [3.07, 9.518, 17.547], [8.113, 4.555, 22.24], [1.11, 5.989, 23.767], [9.291, 7.29, 14.855], [4.612, 0.746, 23.766], [6.358, 3.145, 21.752], [6.358, 8.392, 21.766], [8.498, 3.25, 17.951], [8.095, 4.548, 20.105], [1.112, 0.745, 23.768], [1.114, 3.184, 23.707], [0.936, 7.772, 18.303], [2.861, 7.136, 23.346], [4.492, 4.164, 20.066], [8.116, 5.989, 23.77], [9.861, 0.412, 21.959], [6.363, 0.417, 21.956], [5.343, 1.859, 16.555], [9.871, 5.517, 18.53], [3.1, 1.676, 18.164], [1.084, 9.776, 20.121], [9.862, 5.667, 21.952], [9.859, 8.388, 21.765], [4.611, 5.99, 23.766], [4.763, 5.69, 18.558], [8.11, 9.802, 22.252], [6.361, 1.893, 23.337], [6.365, 9.575, 17.928], [2.682, 3.158, 19.489], [8.155, 9.581, 20.131], [7.754, 2.385, 13.875], [2.862, 1.894, 23.336], [5.06, 6.825, 16.936], [2.86, 5.669, 21.951], [1.267, 4.544, 20.094], [0.7, 1.849, 19.61], [6.756, 2.953, 19.609], [8.111, 0.744, 23.772], [9.863, 7.135, 23.346], [1.111, 8.43, 23.722], [6.363, 7.138, 23.347], [4.522, 9.33, 19.921], [8.106, 8.429, 23.723], [9.737, 0.162, 17.819], [5.622, 1.41, 19.346], [6.254, 4.469, 13.095], [2.038, 4.182, 14.964], [3.329, 4.404, 17.713], [7.771, 1.821, 12.659], [4.754, 9.611, 15.974], [10.525, 2.341, 15.342], [8.388, 4.932, 15.927], [1.224, 6.076, 16.172], [3.462, 9.261, 16.211], [8.09, 9.435, 15.484], [6.68, 7.607, 14.446], [2.693, 8.886, 15.149], [8.417, 2.633, 15.898], [10.52, 5.074, 14.35], [1.088, 1.329, 17.203], [1.474, 9.481, 14.924], [9.792, 8.619, 16.918], [1.104, 5.192, 15.178], [0.934, 9.611, 13.686]]}, "run_times": ["melt and quench of 2 cells with the learned potential PET-MAD, 64 runs (164 atoms): 2,114 to 5,485 s each on 4 vCPUs (AMD EPYC, Intel Xeon).", "r²SCAN relaxation, 128 runs (164 atoms): 118 to 1,173 s each on 16 vCPUs (AMD EPYC, Intel Xeon).", "HSE06 single point, 4 runs (164 atoms): 602 to 1,145 s each on 16 vCPUs (Intel Xeon)."]}